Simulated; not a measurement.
{"formula": "MgZnMoO4", "space_group": "Imma", "property": "electronic permittivity and Born charges", "method": {"name": "HSE06 perturbation theory, with the ions held, on the structure from r²SCAN+U (U = 2.7 eV on Mo), in its magnetic order", "program": "dft", "known_error": "In our tests of HSE06 on 15 magnetic insulators, beside four in which it gave no value or didn't finish, the electronic permittivity was typically 6% from the measured one, and no crystal's mean error was much over 10%, except in two compounds of Eu, whose values were 20 and 51% too high, but no tested crystal had a moment on a 4d or 5d metal."}, "notes": ["The indices and the reflectance, at normal incidence, hold well below the gap and above the vibrations, and the polarisability is by Clausius and Mossotti's relation. A single permittivity is a mean over directions, and the single index and the reflectance follow from the mean electronic permittivity. The principal indices are listed lowest first, and the birefringence is their spread.", "Tensors have x along a and y in the plane of a and b, and a Born tensor is that of the atom at its site's listed position, with a row for each direction of the field. An element's sites are numbered in the structure's order.", "The remaining notes are on the crystal's structure and ground state.", "The gap in r²SCAN+U may be too narrow, but a U on Mo or W can also open a gap in a crystal that is really a metal.", "r²SCAN+U can choose the wrong magnetic order, or give one to a crystal that really has none."], "caution": "Some of these results are doubtful; see the notes after them.", "structure": {"cell": {"a": 6.059, "b": 5.993, "c": 8.604}, "sites": [["Mg", "4c", 0.25, 0.25, 0.25], ["Zn", "4e", 0, 0.25, 0.6335], ["Mo", "4a", 0, 0, 0], ["O", "8h", 0, 0.0143, 0.2307], ["O", "8i", 0.2393, 0.25, 0.0073]], "relaxed_in": "r²SCAN+U (U = 2.7 eV on Mo)", "starting_structure": "a calculated one from the Alexandria database"}, "values": {"electronic_permittivity": 4.5, "refractive_index": 2.12, "principal_refractive_indices": [1.937, 2.115, 2.298], "birefringence": 0.361, "reflectance_below_the_gap": 0.129, "electronic_polarisability_Å3_per_formula_unit": 10.0, "electronic_permittivity_tensor": [[3.75, 0, 0], [0, 5.28, 0], [0, 0, 4.47]], "born_charges_e": [{"site": "Mg", "mean": 2.02, "tensor": [[2.02, 0, 0.59], [0, 1.98, 0], [1.06, 0, 2.05]]}, {"site": "Zn", "mean": 2.39, "tensor": [[2.62, 0, 0], [0, 1.95, 0], [0, 0, 2.59]]}, {"site": "Mo", "mean": 4.33, "tensor": [[2.99, 0, 0], [0, 5.04, 0.09], [0, 0.11, 4.96]]}, {"site": "O1", "mean": -2.14, "tensor": [[-1.51, 0, 0], [0, -1.7, 0.26], [0, 0.04, -3.19]]}, {"site": "O2", "mean": -2.23, "tensor": [[-2.3, 0, 0.19], [0, -2.78, 0], [0.28, 0, -1.61]]}]}, "ground_state": {"method": "r²SCAN+U", "program": "dft", "energy_above_hull_meV_per_atom": 17, "magnetic_order": "antiferromagnetic"}, "notes_on_the_results": {"notes": ["Where the gap without exact exchange is narrow or closed, as it is here, HSE06's electronic permittivity can be far off.", "The structure's stability wasn't tested in HSE06. In r²SCAN+U a vibration at Γ is imaginary, at 295i cm⁻¹.", "The remaining notes are on the crystal's structure and ground state.", "A U works against bonds between atoms of Mo or W, and favours moments in their place. In this crystal, atoms of Mo or W have moments, and their polyhedra share edges or faces. Not all such neighbours really bond. But if these do, their moments, their couplings and the gap may be false, and a form with shorter bonds may be more stable. An oxide may also seem much more stable than it is: of 36 with such moments, the U lowered the energy above the hull in 28, and by over 100 meV per atom in 11."]}, "run_times": {"this_property": ["HSE06 single point (14 atoms, 3×3×3 k-mesh, spin-polarised): 69 s on 16 vCPUs (Intel Xeon).", "HSE06 DFPT permittivity and Born charges with their ground state (14 atoms, 3×3×3 k-mesh, further k-points of its own for the field's response, spin-polarised): 5.8 min on 16 vCPUs (AMD EPYC).", "Together these used 1.9 vCPU-hours."]}}